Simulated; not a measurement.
{"formula": "La12Ni5In", "space_group": "Immm", "property": "plasma frequency and Fermi velocity", "method": {"name": "r²SCAN", "program": "The DFT code and BoltzTraP2 26.3.1", "known_error": "In our tests on 28 metals, its plasma frequencies missed the measured ones by 13% in the median and were mostly too high, most of all in the magnets Fe and FeSn, at 1.7 and 2.6 times the measured."}, "notes": ["BoltzTraP2 interpolated the bands from 1245 irreducible k-points. The sums over the Fermi surface are at 300 K, without spin–orbit coupling. The plasma frequency is Drude's, unscreened. All electrons are taken to have one mean free path λ, which isn't calculated. Correlations that make electrons heavier are left out."], "values": {"plasma_frequency_eV": 2.0, "rms_fermi_velocity_1e5_m_per_s": 2.28, "resistivity_times_mean_free_path_1e-16_ohm_m2": 30.1, "lowest_plasma_frequency_eV": 1.93, "highest_plasma_frequency_eV": 2.1, "resistivity_times_mean_free_path_along_best_axis_1e-16_ohm_m2": 27.0, "resistivity_times_mean_free_path_along_worst_axis_1e-16_ohm_m2": 32.6}, "structure": {"cell": {"a": 9.803, "b": 10.108, "c": 10.547}, "sites": [["La", "8l", 0, 0.1858, 0.1964], ["La", "8m", 0.3122, 0, 0.3272], ["La", "8n", 0.3093, 0.1778, 0], ["Ni", "2a", 0, 0, 0], ["Ni", "4g", 0, 0.3671, 0], ["Ni", "4j", 0.5, 0, 0.1275], ["In", "2c", 0.5, 0.5, 0]], "relaxed_in": "r²SCAN", "starting_structure": "a calculated one from the Alexandria database"}, "ground_state": {"method": "r²SCAN", "program": "dft", "energy_above_hull_meV_per_atom": 0, "magnetic_order": "none"}, "notes_on_the_results": {"notes": ["The plasma frequency is 2.10 eV along c, 1.97 along a and 1.93 along b, with a root mean square of 2.00. On their own k-mesh, these sums have 0.86 states per eV and atom at the Fermi level.", "The resistivity times λ is 27.0 × 10⁻¹⁶ Ω m² along c, 31.4 along a and 32.6 along b, with a harmonic mean of 30.1."]}, "run_times": {"this_property": ["r²SCAN single point with band energies, 10 runs (18 atoms, 96 k-points): from 34 s (bands at 38 k-points) to 2.5 min (bands at 622 k-points) on 16 vCPUs, summing to 13 min.", "BoltzTraP2, band interpolation and Boltzmann transport, 5 runs (18 atoms): from 2 s (10 bands, 38 irreducible k-points) to 11 s (11 bands, 1,245 irreducible k-points) on 4 vCPUs (AMD EPYC), summing to 23 s.", "Together these used 3.6 vCPU-hours."]}}